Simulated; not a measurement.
{"material": "amorphous SiO₂/largely crystalline HfO₂ with an oxide layer of 75% P and 25% Ta", "family": "dipole layers between amorphous silica and largely crystalline hafnia", "design": {"dopant": "Ta", "codopant": "P", "share": 75}, "added_cations_1e14_per_cm2": {"P": 5.44, "Ta": 1.81}, "method": "Learned potentials made this structure. NEP89 quenched the two films, and PET-MAD relaxed them, and then, with every mass set to 25 u, melted the middle of the stack at 5000 K, held it at 3200 K for 4.5 ps, cooled it to 1400 K in 9 ps and then to 100 K, and relaxed it. r²SCAN at 500 eV (PAW, Γ point, dipole correction) then relaxed it for up to 12 steps, towards 0.12 eV/Å. Atoms tagged 0 stayed where the potentials put them, and those tagged 2 moved as one body. The undoped stacks' and crystalline oxides' values were calculated beforehand in the DFT code, with the same PAW files. A threshold shift is the vacuum step of a blank, which is the same stack with a layer of HfO₂, less this stack's. In trials with P alone, no chain of bonds joined the silica to the hafnia in 3 of 16 cells. The shift of such a cell is that of two separate faces with the oxide between them, and not of a bonded gate stack.", "check_against_measurements": "This method missed its check: for six elements, differences between mean shifts were 0.32 V off, where 0.25 was allowed and predicting no change gives 0.44. That supports a large change's direction, and not its size. The other quantities are unchecked.", "limits": "There is no silicon channel, gate metal or fixed charge, and the layer was put at the interface by hand. The potentials have no explicit long-range electrostatics. PET-MAD's energies favour large dipoles more than r²SCAN's do, so it probably exaggerates differences between layers. The slab's free faces can set its gap. The melt's height is fixed by an assumed volume for each oxide, which the added thickness mostly repeats.", "note": "This is one small glass. Its step scatters from glass to glass by 0.6 to 1.2 V, depending on the layer, so only the mean of many is a prediction. A state's shares are as the DFT code divides it among the atoms, and another division would give other shares.", "zero_of_the_shifts": "The blank only adds HfO₂ to HfO₂, which should shift nothing, yet its vacuum step lies 0.26 ± 0.05 V from that of the stack with no layer, for an unknown cause. So the zero of these shifts is unsure by about that much, and those from the blank were mostly more negative than the measured ones.", "r2SCAN": {"vacuum_step_hafnia_less_silica_eV": 0.625, "slab_gap_eV": 3.282, "highest_filled_state_shares": {"O": 0.95, "Si": 0.0, "Hf": 0.05, "Ta": 0.0, "P": 0.0}, "lowest_empty_state_shares": {"O": 0.33, "Si": 0.02, "Hf": 0.01, "Ta": 0.62, "P": 0.01}, "threshold_shift_V": -2.15, "largest_force_left_eV_per_angstrom": 0.066, "dopants": {"P": {"effective_coordination_number": 3.96, "oxygen_bond_angstrom": 1.54, "share_of_its_oxygens_on_Si": 0.25, "share_of_its_oxygens_on_Hf": 0.67}, "Ta": {"effective_coordination_number": 4.64, "oxygen_bond_angstrom": 1.909, "share_of_its_oxygens_on_Si": 0.36, "share_of_its_oxygens_on_Hf": 0.45}}, "Si_O_Si_bridges": 41, "oxygens_on_one_Si": 14, "O_O_bonds": 0}, "structure_from_the_learned_potentials": {"cell_angstrom": [10.5, 10.5, 30.0], "elements": "O Si Si O O O Si O O O O Si O Si Si O Si Si O O O Si Si O O O O O O O O O Si O O O Si Si O O O Si O O O O Si O Si O Si O O O O Si O O Si Si O O Si Si O O Si O Si O O O Hf O O Hf O O Hf O O O Hf Hf Hf O O Hf O O Hf O O Hf O O O Hf O O O O O O Hf Hf O O O O O O O O O O O Hf Hf O O O O O O Hf Hf O O Hf O O Hf Hf Hf O O O O Hf O Hf Hf Hf O O Ta O Ta P O P O P O O O O O P O O O O P O O O O O O P", "tags": "1101111001111010111110111011011110010100000000110000011001111100100100001221221122211221221112221111111221112112122212211121221222112222211112211111111111111111111111111111", "positions_angstrom": [[2.106, 1.654, 11.786], [1.725, 9.294, 9.262], [0.545, 3.571, 8.734], [1.371, 0.8, 14.277], [9.262, 3.974, 11.113], [10.088, 1.916, 12.568], [6.356, 0.09, 14.436], [4.433, 6.752, 5.147], [5.133, 9.379, 5.643], [9.236, 9.458, 10.438], [4.904, 5.545, 9.369], [8.236, 5.12, 10.606], [10.198, 8.862, 15.158], [8.955, 9.348, 6.783], [5.631, 9.256, 11.844], [5.259, 4.156, 5.203], [10.402, 8.804, 11.378], [8.051, 7.309, 12.536], [1.152, 8.304, 10.433], [3.292, 9.684, 9.254], [7.631, 5.906, 11.85], [8.358, 6.497, 8.037], [2.666, 2.358, 10.44], [7.595, 9.634, 14.526], [0.524, 9.978, 12.284], [4.256, 7.725, 7.584], [8.836, 6.26, 9.578], [2.969, 4.008, 10.678], [6.817, 6.023, 7.961], [5.495, 10.281, 13.101], [9.614, 7.651, 12.167], [8.027, 7.074, 14.117], [4.595, 0.169, 9.258], [9.848, 2.943, 7.76], [9.446, 10.3, 7.997], [4.353, 8.232, 12.002], [4.066, 5.213, 5.581], [0.933, 0.975, 12.76], [5.896, 3.523, 7.613], [5.955, 1.586, 5.688], [10.474, 4.151, 5.47], [6.244, 3.152, 6.067], [1.408, 8.662, 7.82], [2.59, 8.597, 5.58], [10.284, 9.016, 5.858], [8.441, 7.936, 7.357], [8.989, 2.434, 11.52], [9.099, 1.544, 10.149], [6.064, 0.06, 6.301], [7.864, 3.404, 5.881], [1.165, 8.214, 6.287], [2.559, 4.74, 5.133], [1.379, 4.453, 7.636], [3.967, 1.626, 9.765], [1.472, 2.432, 9.329], [1.242, 4.994, 6.085], [0.971, 6.608, 6.116], [2.567, 6.282, 9.346], [9.458, 10.101, 18.001], [9.732, 0.184, 9.517], [5.565, 10.067, 10.425], [7.116, 4.222, 9.835], [9.262, 3.897, 6.545], [3.867, 6.323, 8.374], [0.86, 0.138, 9.531], [5.434, 0.229, 7.801], [4.122, 8.143, 5.986], [7.007, 8.422, 11.972], [6.134, 4.733, 8.674], [9.126, 5.378, 7.187], [7.634, 10.082, 6.144], [3.843, 5.244, 7.18], [1.393, 9.85, 15.698], [5.653, 7.588, 23.05], [5.652, 10.311, 22.857], [0.376, 2.203, 18.888], [9.153, 7.587, 23.049], [7.405, 5.101, 24.811], [0.345, 7.074, 18.037], [0.822, 1.066, 20.915], [9.155, 10.31, 22.857], [0.402, 2.66, 24.861], [9.153, 3.808, 24.438], [7.524, 2.315, 19.74], [6.104, 9.56, 20.884], [3.902, 5.102, 24.812], [9.151, 2.337, 23.049], [3.788, 2.649, 19.217], [3.902, 7.91, 24.863], [7.402, 2.66, 24.867], [9.051, 5.08, 20.794], [7.398, 3.743, 21.098], [6.977, 0.882, 20.966], [9.154, 9.057, 24.44], [0.403, 7.909, 24.863], [0.404, 10.352, 24.814], [2.161, 9.476, 20.181], [2.292, 5.226, 20.748], [1.74, 8.466, 17.329], [6.626, 7.499, 16.514], [6.291, 6.029, 18.976], [7.427, 6.244, 21.282], [0.396, 5.849, 21.268], [0.402, 5.102, 24.812], [2.154, 3.807, 24.438], [4.512, 4.046, 14.74], [2.216, 8.258, 14.294], [7.467, 8.657, 19.929], [7.403, 10.35, 24.814], [9.269, 6.235, 19.171], [4.726, 9.182, 19.642], [9.155, 5.061, 22.854], [1.617, 3.549, 19.808], [2.154, 10.31, 22.857], [5.654, 5.062, 22.855], [5.654, 2.336, 23.051], [2.232, 1.14, 18.969], [5.654, 3.808, 24.438], [7.402, 6.472, 23.338], [5.819, 3.179, 19.186], [8.193, 9.468, 17.174], [9.353, 3.376, 19.588], [2.154, 2.336, 23.049], [4.768, 1.154, 17.972], [3.903, 2.66, 24.864], [3.903, 1.221, 23.34], [5.749, 5.033, 20.635], [7.404, 7.909, 24.865], [2.152, 5.061, 22.855], [2.153, 9.057, 24.439], [9.143, 6.996, 16.846], [4.034, 6.34, 21.182], [0.402, 6.472, 23.337], [5.654, 9.058, 24.44], [0.402, 1.221, 23.338], [2.152, 7.588, 23.047], [3.903, 10.351, 24.815], [10.002, 8.787, 18.778], [6.682, 4.045, 14.181], [3.162, 8.266, 18.782], [2.034, 6.711, 19.313], [7.402, 1.222, 23.34], [3.902, 6.472, 23.337], [7.673, 7.328, 18.499], [3.199, 3.922, 17.759], [2.091, 6.137, 11.773], [3.416, 7.266, 13.347], [3.975, 3.914, 20.732], [8.519, 8.274, 15.53], [2.09, 5.32, 10.522], [1.259, 5.483, 17.047], [6.535, 2.768, 13.381], [0.932, 3.032, 17.142], [2.171, 0.466, 20.428], [5.144, 5.496, 16.01], [5.538, 0.001, 15.846], [4.526, 2.262, 15.756], [3.85, 5.478, 13.552], [0.727, 4.776, 9.972], [4.461, 0.939, 16.504], [4.282, 7.496, 17.256], [3.153, 0.186, 16.339], [3.498, 1.096, 20.992], [0.182, 0.279, 17.134], [1.965, 4.149, 16.821], [7.457, 2.5, 12.138], [4.794, 7.636, 14.763], [2.517, 4.059, 15.406], [5.046, 2.732, 13.045], [9.024, 0.964, 18.852], [6.948, 1.6, 14.333], [5.203, 7.016, 16.146]]}, "structure_after_r2SCAN": {"cell_angstrom": [10.5, 10.5, 30.0], "elements": "O Si Si O O O Si O O O O Si O Si Si O Si Si O O O Si Si O O O O O O O O O Si O O O Si Si O O O Si O O O O Si O Si O Si O O O O Si O O Si Si O O Si Si O O Si O Si O O O Hf O O Hf O O Hf O O O Hf Hf Hf O O Hf O O Hf O O Hf O O O Hf O O O O O O Hf Hf O O O O O O O O O O O Hf Hf O O O O O O Hf Hf O O Hf O O Hf Hf Hf O O O O Hf O Hf Hf Hf O O Ta O Ta P O P O P O O O O O P O O O O P O O O O O O P", "tags": "1101111001111010111110111011011110010100000000110000011001111100100100001221221122211221221112221111111221112112122212211121221222112222211112211111111111111111111111111111", "positions_angstrom": [[2.143, 1.565, 11.753], [1.764, 9.251, 9.27], [0.545, 3.571, 8.734], [1.464, 0.62, 14.239], [9.334, 3.853, 10.963], [10.175, 1.875, 12.562], [6.536, -0.136, 14.304], [4.433, 6.752, 5.147], [5.133, 9.379, 5.643], [9.29, 9.313, 10.366], [4.912, 5.552, 9.369], [8.284, 5.015, 10.548], [10.353, 8.621, 14.984], [8.955, 9.348, 6.783], [5.704, 9.078, 11.741], [5.259, 4.156, 5.203], [10.438, 8.701, 11.356], [8.11, 7.16, 12.474], [1.22, 8.246, 10.43], [3.325, 9.634, 9.244], [7.697, 5.734, 11.827], [8.358, 6.497, 8.037], [2.67, 2.299, 10.415], [7.802, 9.444, 14.351], [0.496, 9.918, 12.237], [4.256, 7.725, 7.584], [8.854, 6.208, 9.562], [2.996, 3.951, 10.629], [6.817, 6.023, 7.961], [5.606, 10.078, 13.009], [9.672, 7.516, 12.11], [8.068, 6.881, 14.038], [4.62, 0.122, 9.258], [9.848, 2.943, 7.76], [9.446, 10.3, 7.997], [4.447, 8.04, 11.852], [4.066, 5.213, 5.581], [0.986, 0.879, 12.754], [5.896, 3.523, 7.613], [5.955, 1.586, 5.688], [10.474, 4.151, 5.47], [6.244, 3.152, 6.067], [1.408, 8.662, 7.82], [2.59, 8.597, 5.58], [10.284, 9.016, 5.858], [8.441, 7.936, 7.357], [9.076, 2.345, 11.496], [9.133, 1.425, 10.155], [6.064, 0.06, 6.301], [7.864, 3.404, 5.881], [1.165, 8.214, 6.287], [2.559, 4.74, 5.133], [1.379, 4.453, 7.636], [3.975, 1.573, 9.743], [1.462, 2.411, 9.317], [1.242, 4.994, 6.085], [0.971, 6.608, 6.116], [2.573, 6.254, 9.334], [9.621, 9.771, 17.926], [9.774, 0.092, 9.52], [5.618, 9.965, 10.364], [7.132, 4.166, 9.784], [9.262, 3.897, 6.545], [3.867, 6.323, 8.374], [0.898, 0.09, 9.529], [5.434, 0.229, 7.801], [4.122, 8.143, 5.986], [7.084, 8.244, 11.819], [6.134, 4.733, 8.674], [9.126, 5.378, 7.187], [7.634, 10.082, 6.144], [3.843, 5.244, 7.18], [1.532, 9.577, 15.606], [5.86, 7.199, 22.874], [5.858, 9.922, 22.681], [0.539, 1.837, 18.755], [9.359, 7.199, 22.873], [7.611, 4.713, 24.636], [0.489, 6.727, 17.915], [1.014, 0.726, 20.761], [9.362, 9.922, 22.681], [0.608, 2.272, 24.686], [9.359, 3.42, 24.262], [7.678, 1.985, 19.571], [6.256, 9.218, 20.711], [4.108, 4.713, 24.636], [9.357, 1.948, 22.873], [3.938, 2.318, 19.067], [4.108, 7.521, 24.688], [7.609, 2.271, 24.691], [9.244, 4.707, 20.631], [7.586, 3.367, 20.944], [7.127, 0.528, 20.762], [9.36, 8.669, 24.264], [0.61, 7.521, 24.687], [0.61, 9.964, 24.638], [2.308, 9.128, 20.033], [2.48, 4.88, 20.584], [1.848, 8.15, 17.18], [6.771, 7.235, 16.395], [6.417, 5.684, 18.805], [7.628, 5.863, 21.09], [0.589, 5.487, 21.073], [0.608, 4.714, 24.636], [2.36, 3.419, 24.262], [4.559, 3.812, 14.654], [2.376, 8.031, 14.194], [7.612, 8.295, 19.773], [7.609, 9.962, 24.638], [9.417, 5.858, 18.988], [4.883, 8.852, 19.457], [9.361, 4.673, 22.678], [1.82, 3.195, 19.615], [2.36, 9.922, 22.681], [5.86, 4.673, 22.68], [5.86, 1.948, 22.875], [2.415, 0.773, 18.811], [5.86, 3.42, 24.263], [7.609, 6.084, 23.162], [5.977, 2.866, 19.036], [8.367, 9.225, 17.025], [9.534, 3.03, 19.408], [2.36, 1.947, 22.873], [4.933, 0.878, 17.798], [4.109, 2.272, 24.689], [4.109, 0.833, 23.164], [5.928, 4.664, 20.475], [7.61, 7.521, 24.69], [2.358, 4.673, 22.679], [2.36, 8.669, 24.263], [9.318, 6.736, 16.68], [4.231, 5.978, 20.996], [0.608, 6.083, 23.162], [5.86, 8.669, 24.264], [0.608, 0.833, 23.163], [2.359, 7.199, 22.871], [4.109, 9.963, 24.639], [10.125, 8.431, 18.667], [6.776, 3.84, 14.159], [3.299, 7.956, 18.626], [2.217, 6.378, 19.142], [7.608, 0.833, 23.164], [4.109, 6.084, 23.162], [7.815, 6.952, 18.374], [3.354, 3.582, 17.558], [2.148, 6.063, 11.757], [3.558, 7.053, 13.235], [4.145, 3.556, 20.583], [8.683, 8.06, 15.43], [2.127, 5.266, 10.498], [1.355, 5.112, 16.931], [6.626, 2.602, 13.319], [1.084, 2.65, 16.986], [2.357, 0.117, 20.274], [5.239, 5.259, 15.879], [5.732, -0.264, 15.711], [4.625, 1.951, 15.565], [3.93, 5.25, 13.445], [0.755, 4.769, 9.962], [4.616, 0.644, 16.34], [4.395, 7.285, 17.044], [3.336, -0.158, 16.183], [3.694, 0.738, 20.818], [0.347, -0.037, 17.066], [2.076, 3.793, 16.682], [7.546, 2.421, 12.062], [4.995, 7.392, 14.591], [2.578, 3.752, 15.236], [5.154, 2.566, 12.931], [9.194, 0.611, 18.779], [7.075, 1.394, 14.19], [5.354, 6.779, 15.991]]}, "run_times": ["melt and quench of 2 cells with the learned potential PET-MAD, 64 runs (172 atoms): 2,113 to 5,304 s each on 4 vCPUs (AMD EPYC, Intel Xeon).", "r²SCAN relaxation, 128 runs (172 atoms): 117 to 1,075 s each on 16 vCPUs (AMD EPYC, Intel Xeon).", "HSE06 single point, 4 runs (172 atoms): 440 to 732 s each on 16 vCPUs (AMD EPYC, Intel Xeon)."]}